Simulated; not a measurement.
{"material": "amorphous Ca₀.₉Hf₀.₁O₁.₁ on monolayer WS₂", "family": "amorphous insulators on monolayer channels", "design": {"channel": "WS2", "host": "Ca", "guest": "Hf", "share": 0.1, "nitrogen": 0}, "what": "one cell of amorphous Ca₀.₉Hf₀.₁O₁.₁", "formula": "Ca47Hf5O57", "method": "Quenched from the melt with the learned potential PET-MAD, which also gave the vibrations, and relaxed with its cell in r²SCAN (our DFT code). The gap with vibrations is from one snapshot, so its difference from the gap at rest is noisy. A gap is at Γ. It passes over one filled level for every 20 anions, and up to as many empty ones that are spread over fewer than ten atoms. Our DFT code is version 0.2.0, and VASP is version 6.6.1, in our patched build r10. PET-MAD gives forces in two ways, as the gradient of its energy and by a quicker direct prediction, which needn't agree with it. This cell was quenched with the gradient, and the glasses in the method's own check against measurements with the direct forces. The optical permittivity is from r²SCAN in VASP.", "check_against_measurements": {"summary": "This method failed its check, against 20 barriers for holes by photoemission on MoS₂ and WS₂ of one or more layers. A change of insulator was 1.31 eV off (root mean square), where 0.5 was allowed and predicting no change gives 1.28. The values were 1.0 eV off, and the worst, one each of TiO₂ and ZnO, 2.5 eV. Three changes of channel on silica were 0.95 eV off, against 0.57. Six conduction edges by internal photoemission were from 0.4 eV too low to 1.4 eV too high. These figures are from before hydrogen was tethered to the anions in the melt. The channel's gap, which the barrier for electrons subtracts, is unchecked, as are the density, the permittivity and the bonds.", "properties": {}}, "caveats": ["By our own rule, a cell is partly crystallised if its cations' strongest Bragg peak is over half a perfect crystal's. Glassy ones have 0.15 to 0.4 of it, and some lie between.", "The hybrid's gaps of these glasses can miss those of real films by about 2 eV either way. Silica's is 9.9 eV against a measured 8.9 (Afanas'ev and Stesmans, 2000)."], "quench_ps": 13.8, "partly_crystallised": false, "density_g_cm3": 3.548, "optical_permittivity_zz": 3.326, "gap_ev": {"r2scan": 3.202, "hse06": 4.144, "dielectric_dependent_pbe0": 5.301, "dielectric_dependent_pbe0_with_vibrations": 5.253}, "cations": {"Ca": {"anions_around": 5.234, "median_bond_angstrom": 2.338}, "Hf": {"anions_around": 5.0, "median_bond_angstrom": 2.048}}, "largest_force_left_ev_angstrom": 0.021, "structure_from_learned_potential": {"lattice_angstrom": [[11.993, 0.0, 0.0], [0.0, 11.993, 0.0], [0.0, 0.0, 11.993]], "sites_fractional": [["O", 0.4179, 0.8792, 0.4501], ["O", 0.7998, 0.7365, 0.8067], ["O", 0.4854, 0.9242, 0.8718], ["Ca", 0.3974, 0.0648, 0.7857], ["O", 0.5342, 0.0582, 0.1137], ["O", 0.6481, 0.8214, 0.2617], ["Ca", 0.9545, 0.8392, 0.2495], ["Ca", 0.448, 0.8827, 0.6351], ["Ca", 0.2333, 0.8234, 0.4537], ["O", 0.1181, 0.8716, 0.3209], ["Ca", 0.8828, 0.8746, 0.9553], ["O", 0.5444, 0.5826, 0.296], ["O", 0.0679, 0.0986, 0.7276], ["Ca", 0.269, 0.5345, 0.4685], ["Ca", 0.7929, 0.3953, 0.6435], ["Hf", 0.6107, 0.3404, 0.819], ["Ca", 0.5785, 0.4496, 0.4238], ["Ca", 0.4737, 0.6987, 0.4271], ["O", 0.58, 0.6912, 0.9445], ["O", 0.7685, 0.253, 0.8081], ["Ca", 0.0095, 0.4079, 0.8789], ["Ca", 0.2465, 0.8031, 0.1812], ["Ca", 0.4339, 0.3322, 0.6073], ["Ca", 0.1862, 0.4069, 0.1186], ["O", 0.7977, 0.7614, 0.483], ["O", 0.9149, 0.5935, 0.647], ["Ca", 0.6396, 0.8222, 0.8197], ["O", 0.224, 0.3543, 0.6446], ["O", 0.9272, 0.6492, 0.3038], ["O", 0.6103, 0.3298, 0.2421], ["Ca", 0.5873, 0.4749, 0.138], ["O", 0.499, 0.2794, 0.4434], ["O", 0.8118, 0.0475, 0.5685], ["O", 0.7627, 0.138, 0.0541], ["Ca", 0.9185, 0.9802, 0.7068], ["O", 0.4457, 0.3941, 0.7946], ["Ca", 0.7116, 0.004, 0.1929], ["O", 0.341, 0.6419, 0.7983], ["O", 0.605, 0.052, 0.3572], ["Ca", 0.7329, 0.6533, 0.618], ["O", 0.2988, 0.6786, 0.3478], ["O", 0.5011, 0.063, 0.6339], ["O", 0.6461, 0.3986, 0.9748], ["Ca", 0.4001, 0.7579, 0.9305], ["Ca", 0.7268, 0.9275, 0.4414], ["Ca", 0.9671, 0.6857, 0.485], ["Ca", 0.9089, 0.5963, 0.1163], ["O", 0.5357, 0.1956, 0.8849], ["Hf", 0.9468, 0.6614, 0.7936], ["O", 0.2919, 0.1763, 0.3722], ["Ca", 0.9172, 0.1122, 0.4277], ["O", 0.2773, 0.911, 0.7078], ["Ca", 0.4972, 0.581, 0.7182], ["Ca", 0.7348, 0.662, 0.3317], ["O", 0.9522, 0.2677, 0.9792], ["O", 0.9821, 0.346, 0.6911], ["Ca", 0.2674, 0.4716, 0.8079], ["Ca", 0.4814, 0.9334, 0.2674], ["O", 0.719, 0.6202, 0.1258], ["O", 0.0672, 0.4769, 0.4407], ["Ca", 0.3695, 0.9912, 0.0369], ["Hf", 0.6171, 0.7544, 0.1039], ["Ca", 0.4035, 0.2965, 0.2804], ["Ca", 0.6007, 0.2366, 0.0814], ["Hf", 0.8512, 0.152, 0.9173], ["O", 0.9792, 0.0385, 0.935], ["O", 0.8563, 0.9846, 0.3073], ["O", 0.2015, 0.6068, 0.1176], ["O", 0.4442, 0.5273, 0.5398], ["Ca", 0.3691, 0.5742, 0.2047], ["O", 0.9119, 0.5633, 0.9256], ["Ca", 0.4422, 0.0945, 0.4586], ["Ca", 0.123, 0.701, 0.979], ["O", 0.0001, 0.4436, 0.1922], ["O", 0.1024, 0.5762, 0.7995], ["Ca", 0.1101, 0.579, 0.2834], ["O", 0.8553, 0.2646, 0.3455], ["O", 0.1871, 0.356, 0.9367], ["O", 0.4488, 0.7696, 0.1262], ["Ca", 0.0762, 0.4981, 0.6218], ["Ca", 0.8982, 0.4441, 0.3667], ["O", 0.1105, 0.2141, 0.1842], ["O", 0.2382, 0.8446, 0.9831], ["Ca", 0.6763, 0.1216, 0.6795], ["O", 0.266, 0.438, 0.3017], ["Ca", 0.1463, 0.3035, 0.364], ["O", 0.7057, 0.877, 0.0345], ["O", 0.0694, 0.1931, 0.4948], ["O", 0.5722, 0.7449, 0.656], ["O", 0.0287, 0.8096, 0.8056], ["O", 0.1537, 0.6778, 0.5531], ["Ca", 0.2036, 0.7386, 0.7215], ["Ca", 0.182, 0.0611, 0.2831], ["Ca", 0.7197, 0.5689, 0.9203], ["Ca", 0.6695, 0.2226, 0.3775], ["O", 0.6227, 0.3018, 0.6487], ["Ca", 0.6179, 0.0292, 0.9511], ["O", 0.7503, 0.505, 0.4749], ["Ca", 0.9274, 0.2684, 0.1682], ["O", 0.2778, 0.1115, 0.9247], ["O", 0.6759, 0.4976, 0.7539], ["Hf", 0.0968, 0.2365, 0.6461], ["Ca", 0.3706, 0.2867, 0.9477], ["Ca", 0.155, 0.9658, 0.8474], ["O", 0.3117, 0.9696, 0.2052], ["O", 0.9775, 0.7685, 0.0754], ["Ca", 0.1151, 0.1746, 0.9957], ["O", 0.7714, 0.0124, 0.827], ["O", 0.4051, 0.3858, 0.1048]]}, "structure_after_r2scan": {"lattice_angstrom": [[12.042, -0.159, -0.1], [-0.159, 11.861, 0.14], [-0.1, 0.14, 12.091]], "sites_fractional": [["O", 0.4209, 0.878, 0.4534], ["O", 0.8012, 0.7377, 0.8107], ["O", 0.4869, 0.9218, 0.8701], ["Ca", 0.3968, 0.0659, 0.7864], ["O", 0.5388, 0.0509, 0.1141], ["O", 0.6466, 0.8194, 0.2613], ["Ca", 0.953, 0.838, 0.2453], ["Ca", 0.4466, 0.8811, 0.6399], ["Ca", 0.2375, 0.8202, 0.4466], ["O", 0.1183, 0.8647, 0.3152], ["Ca", 0.8816, 0.8722, 0.9547], ["O", 0.5442, 0.5817, 0.2956], ["O", 0.0766, 0.1061, 0.7303], ["Ca", 0.2703, 0.5269, 0.4705], ["Ca", 0.7911, 0.3963, 0.648], ["Hf", 0.6091, 0.341, 0.8213], ["Ca", 0.5774, 0.4489, 0.4258], ["Ca", 0.4766, 0.6981, 0.4271], ["O", 0.579, 0.6885, 0.9472], ["O", 0.7674, 0.2567, 0.8107], ["Ca", 0.0103, 0.4111, 0.8764], ["Ca", 0.2444, 0.8, 0.1779], ["Ca", 0.4356, 0.3283, 0.6075], ["Ca", 0.1882, 0.4075, 0.1183], ["O", 0.7939, 0.758, 0.4794], ["O", 0.9138, 0.6008, 0.6465], ["Ca", 0.6417, 0.8232, 0.8205], ["O", 0.2243, 0.3631, 0.6407], ["O", 0.9264, 0.6473, 0.3049], ["O", 0.6017, 0.3274, 0.2391], ["Ca", 0.5796, 0.4752, 0.1346], ["O", 0.498, 0.2769, 0.4445], ["O", 0.8097, 0.0476, 0.5724], ["O", 0.7655, 0.1379, 0.0561], ["Ca", 0.9198, 0.9898, 0.7153], ["O", 0.4453, 0.3942, 0.7939], ["Ca", 0.715, 0.0019, 0.1952], ["O", 0.3442, 0.6459, 0.7888], ["O", 0.6058, 0.0501, 0.3576], ["Ca", 0.7321, 0.6536, 0.6192], ["O", 0.3009, 0.6771, 0.3481], ["O", 0.4979, 0.0661, 0.6355], ["O", 0.6435, 0.3991, 0.9767], ["Ca", 0.4006, 0.7543, 0.9298], ["Ca", 0.7245, 0.9249, 0.4432], ["Ca", 0.9654, 0.6965, 0.4818], ["Ca", 0.9082, 0.5937, 0.1189], ["O", 0.5344, 0.1949, 0.8905], ["Hf", 0.9467, 0.665, 0.7926], ["O", 0.2886, 0.1703, 0.3719], ["Ca", 0.9134, 0.1114, 0.4294], ["O", 0.2792, 0.9168, 0.7125], ["Ca", 0.4982, 0.5814, 0.7174], ["Ca", 0.7346, 0.6577, 0.3303], ["O", 0.9541, 0.2692, 0.9793], ["O", 0.982, 0.3494, 0.6915], ["Ca", 0.2672, 0.4734, 0.8022], ["Ca", 0.4834, 0.9299, 0.2658], ["O", 0.7202, 0.62, 0.1273], ["O", 0.0709, 0.4724, 0.4416], ["Ca", 0.3724, 0.9869, 0.0354], ["Hf", 0.6166, 0.7525, 0.105], ["Ca", 0.4013, 0.2962, 0.2813], ["Ca", 0.6044, 0.2329, 0.0827], ["Hf", 0.8494, 0.1537, 0.919], ["O", 0.9762, 0.0405, 0.9282], ["O", 0.8581, 0.9792, 0.312], ["O", 0.1994, 0.6074, 0.1203], ["O", 0.4485, 0.5266, 0.5394], ["Ca", 0.3685, 0.5759, 0.2077], ["O", 0.9162, 0.5661, 0.9278], ["Ca", 0.4415, 0.0891, 0.4581], ["Ca", 0.1191, 0.6974, 0.9798], ["O", 0.0014, 0.4419, 0.196], ["O", 0.1015, 0.5808, 0.7984], ["Ca", 0.1107, 0.5787, 0.2865], ["O", 0.852, 0.2604, 0.338], ["O", 0.1882, 0.3588, 0.935], ["O", 0.4483, 0.7675, 0.1239], ["Ca", 0.0728, 0.5074, 0.6188], ["Ca", 0.9003, 0.4403, 0.3686], ["O", 0.1125, 0.2132, 0.1793], ["O", 0.24, 0.8406, 0.9803], ["Ca", 0.6745, 0.1214, 0.6804], ["O", 0.267, 0.4354, 0.3041], ["Ca", 0.1453, 0.2993, 0.3611], ["O", 0.7092, 0.8758, 0.0365], ["O", 0.0629, 0.198, 0.4963], ["O", 0.5772, 0.7487, 0.6577], ["O", 0.0288, 0.815, 0.802], ["O", 0.1532, 0.6812, 0.552], ["Ca", 0.2022, 0.7433, 0.7203], ["Ca", 0.1834, 0.0565, 0.2746], ["Ca", 0.7213, 0.5718, 0.9225], ["Ca", 0.6672, 0.224, 0.3752], ["O", 0.6196, 0.3035, 0.6536], ["Ca", 0.6182, 0.0274, 0.9526], ["O", 0.7523, 0.4975, 0.4755], ["Ca", 0.9299, 0.2661, 0.1661], ["O", 0.2794, 0.1115, 0.9273], ["O", 0.6768, 0.501, 0.7561], ["Hf", 0.0958, 0.2445, 0.6438], ["Ca", 0.3705, 0.2894, 0.9494], ["Ca", 0.1578, 0.967, 0.8473], ["O", 0.3143, 0.9682, 0.2028], ["O", 0.9797, 0.7688, 0.0756], ["Ca", 0.1162, 0.1769, 0.9902], ["O", 0.7668, 0.0137, 0.8284], ["O", 0.3968, 0.392, 0.1055]]}, "run_times": ["r²SCAN and HSE06 on the channel in our DFT code, 2 runs (3 to 12 atoms): 22 to 28 s each on 16 vCPUs (AMD EPYC, Intel Xeon).", "melt and quench of the film with PET-MAD, 16 runs (134 atoms): 1,452 to 2,256 s each on 4 vCPUs (AMD EPYC, Intel Xeon).", "relaxation of the sheet on the film with PET-MAD and D3, 16 runs (170 atoms): 357 to 1,421 s each on 4 vCPUs (AMD EPYC, Intel Xeon).", "r²SCAN+rVV10 relaxation of the stack in our DFT code, 16 runs (170 atoms): 91 to 228 s each on 16 vCPUs (AMD EPYC, Intel Xeon).", "melt, quench and vibrations of the glass with PET-MAD, on its energy's gradient, 6 runs (109 atoms): 3,673 to 3,803 s each on 4 vCPUs (AMD EPYC).", "r²SCAN relaxation of the glass in our DFT code, 6 runs (109 atoms): 80 to 2,000 s each on 16 vCPUs (AMD EPYC, Intel Xeon).", "levels of the glass in our DFT code, once with HSE06 and twice with dielectric-dependent PBE0, 6 runs (109 atoms): 350 to 1,003 s each on 16 vCPUs (AMD EPYC, Intel Xeon)."]}